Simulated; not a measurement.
{"formula": "C4H3NO3", "space_group": "P2_1/c", "property": "Bader charges", "method": {"name": "r²SCAN+rVV10, with Bader's analysis of the density", "program": "our DFT code", "known_error": "In our tests on over 100 crystals, our DFT code's and VASP's mean charges of an element differed by 0.01 e in the median, and by about 0.3 e at most, in perchlorates, where our DFT code's match a calculation with all the electrons."}, "notes": ["Sites are numbered by element in the order of the structure's list, and are given only where an element's atoms differ by 0.05 e or more.", "A Bader charge is not an oxidation state: in a salt it's usually smaller, and in an alloy it also counts how the atoms share the space.", "Our own script averages the atoms' charges, and gives any maximum of the density on a bond between two like atoms of a non-metal or metalloid to those atoms.", "The remaining notes are on the crystal's structure and ground state.", "In a crystal of molecules, the gap in r²SCAN+rVV10 was typically 35 to 45% narrower than by G₀W₀ in our tests."], "structure": {"cell": {"a": 7.416, "b": 5.567, "c": 10.374, "beta": 103.52}, "sites": [["C", "4e", 0.1538, 0.2107, 0.1417], ["C", "4e", 0.2458, 0.0159, 0.4921], ["C", "4e", 0.3348, 0.6288, 0.091], ["C", "4e", 0.3437, 0.5619, 0.2248], ["H", "4e", 0.0894, 0.1708, 0.9416], ["H", "4e", 0.2372, 0.5223, 0.8886], ["H", "4e", 0.4043, 0.7099, 0.5707], ["O", "4e", 0.0725, 0.0338, 0.168], ["O", "4e", 0.2436, 0.1477, 0.7415], ["O", "4e", 0.4234, 0.6586, 0.3264], ["N", "4e", 0.1596, 0.2211, 0.5169]], "relaxed_in": "r²SCAN+rVV10", "starting_structure": "a measured one from the Crystallography Open Database"}, "values": {"mean_charges_e": {"C": 1.03, "H": 0.28, "O": -1.21, "N": -1.35}, "charges_of_unlike_sites_e": {"C1": 2.16, "C2": 0.42, "C3": 0.08, "C4": 1.47, "H1": 0.54, "H2": 0.17, "H3": 0.14, "O1": -1.25, "O2": -1.14, "O3": -1.23}, "mean_basin_volumes_Å3": {"C": 7.4, "H": 4.3, "O": 16.0, "N": 13.7}}, "ground_state": {"method": "r²SCAN+rVV10", "program": "our DFT code", "energy_above_hull_meV_per_atom": 186, "magnetic_order": "none"}, "run_times": {"this_property": ["Our DFT code, r²SCAN+rVV10 single point with Bader charges (44 atoms, 96 k-points): 31 s on 16 vCPUs (Intel Xeon)."]}}